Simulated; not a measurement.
{"material": "amorphous SiO₂/largely crystalline HfO₂ with an oxide layer of 50% P and 50% Yb, at 3.6×10¹⁴ cations/cm²", "family": "thinner and thicker dipole layers between amorphous silica and largely crystalline hafnia", "design": {"dopant": "P", "codopant": "Yb", "share": 50, "cations": 4}, "added_cations_1e14_per_cm2": {"P": 1.81, "Yb": 1.81}, "method": "Learned potentials made this structure. NEP89 quenched the two films, and PET-MAD relaxed them, and then, with every mass set to 25 u, melted the middle of the stack at 5000 K, held it at 3200 K for 4.5 ps, cooled it to 1400 K in 9 ps and then to 100 K, and relaxed it. r²SCAN in VASP at 420 eV (PAW, Γ point, dipole correction) then relaxed it for up to 12 steps, towards 0.12 eV/Å. Atoms tagged 0 stayed where the potentials put them, and those tagged 2 moved as one body. A threshold shift is the vacuum step of a blank, which is the same stack with a layer of HfO₂, less this stack's. The learned potential is poor for open 4f shells, so it melted Lu in place of Yb, and only the DFT relaxation tells the two apart. There Yb is trivalent, with its 4f electrons held in the core, so their levels are left out of the gap. In trials with P alone, at eight cations a cell, no chain of bonds joined the silica to the hafnia in 3 of 16 cells. The shift of such a cell is that of two separate faces with the oxide between them, and not of a bonded gate stack. Our DFT code has no PAW file of Eu, Gd or Yb with 4f in the core, so VASP calculated these cells. The undoped ones are our DFT code's. The blank's layer has as many cations as this one. What HSE06 adds to the blank is taken from a blank with eight. No cell was tested for whether bonds still join the silica to the hafnia.", "check_against_measurements": "At this dose the method failed its check. With La, Al and Y, mean shifts from the blank were 0.165 V off, where predicting no shift gives 0.166, though the three came out in the measured order. From the stack with no layer, which wasn't the check's zero, they were 0.05 V off. The measured values were interpolated or scaled from other doses, and the other elements and quantities are unchecked at this one. No measured shift was compared for P. No measured shift was compared for Yb.", "limits": "There is no silicon channel, gate metal or fixed charge, and the layer was put at the interface by hand. The potentials have no explicit long-range electrostatics. PET-MAD's energies favour large dipoles more than r²SCAN's do, so it probably exaggerates differences between layers. The slab's free faces can set its gap. The melt's height is fixed by an assumed volume for each oxide, which the added thickness mostly repeats.", "note": "This is one small glass. Its step scatters from glass to glass by 0.6 to 1.2 V, depending on the layer, so only the mean of many is a prediction. A state's shares are of its weight inside VASP's PAW spheres, and another division would give other shares.", "zero_of_the_shifts": "The blank only adds HfO₂ to HfO₂, which should shift nothing, yet its vacuum step lies 0.21 ± 0.05 V from that of the stack with no layer, for an unknown cause. So the zero of these shifts is unsure by about that much, and those from the blank were mostly more negative than the measured ones. This layer's mean shift is negative from the blank and positive from the stack with no layer, so the calculation doesn't show which way it moves a threshold.", "threshold_shift_of_all_cells_V": {"mean": -0.205, "standard_error": 0.078, "cells": 126, "mean_from_the_stack_with_no_layer": 0.014}, "r2SCAN": {"vacuum_step_hafnia_less_silica_eV": -0.953, "slab_gap_eV": 4.383, "highest_filled_state_shares": {"O": 0.91, "Si": 0.0, "Hf": 0.08, "Yb": 0.01, "P": 0.0}, "lowest_empty_state_shares": {"O": 0.14, "Si": 0.0, "Hf": 0.85, "Yb": 0.0, "P": 0.0}, "threshold_shift_V": -1.363, "largest_force_left_eV_per_angstrom": 1.476, "dopants": {"P": {"effective_coordination_number": 3.95, "oxygen_bond_angstrom": 1.548, "share_of_its_oxygens_on_Si": 0.12, "share_of_its_oxygens_on_Hf": 0.75}, "Yb": {"effective_coordination_number": 4.65, "oxygen_bond_angstrom": 2.151, "share_of_its_oxygens_on_Si": 0.44, "share_of_its_oxygens_on_Hf": 0.56}}, "Si_O_Si_bridges": 47, "oxygens_on_one_Si": 3, "O_O_bonds": 0}, "structure_from_the_learned_potentials": {"cell_angstrom": [10.5, 10.5, 28.0], "elements": "O O Si O Si O O O O O Si Si O O O O O O O Si O O Si O O O O O Si O O O O Si O Si O Si O O Si O O O Si O O O Si O Si Si Si Si Si O O O O O O O O O Si Si Si Si O Si O Si Hf O O O Hf Hf O O O O O O Hf Hf O O O O O O O O O O O O O O O Hf Hf O O Hf Hf O O Hf Hf O O O Hf O O Hf Hf Hf O Hf O O O O O Hf O O Hf Hf O Hf O O O O Hf Hf O O Hf Hf O O Yb P O Yb P O O O O O", "tags": "000100110111100000111011001101010000010101100100101111111100111110000000112212212121222121111221222222112111122221221122112121122211211112121112111111111111", "positions_angstrom": [[3.497, 2.172, 6.222], [4.709, 10.22, 8.549], [0.591, 2.062, 8.584], [7.464, 2.562, 9.288], [2.102, 1.363, 6.232], [1.678, 7.81, 5.124], [0.595, 2.034, 10.203], [3.567, 3.544, 11.886], [9.574, 1.588, 8.24], [8.624, 0.329, 10.373], [6.988, 4.041, 9.675], [9.588, 5.055, 11.256], [5.781, 4.038, 10.731], [1.025, 2.388, 5.566], [9.637, 4.157, 6.315], [4.038, 8.484, 5.776], [7.383, 0.137, 8.191], [5.687, 0.768, 6.382], [4.834, 7.834, 10.759], [4.466, 4.769, 11.326], [10.413, 5.888, 10.124], [10.448, 8.305, 8.857], [4.66, 1.044, 9.56], [8.238, 4.631, 10.501], [1.365, 6.654, 7.505], [8.922, 6.267, 7.935], [8.411, 7.529, 10.299], [2.339, 7.808, 9.775], [2.509, 8.99, 5.882], [6.858, 7.538, 12.436], [2.26, 10.498, 5.357], [3.275, 1.312, 10.366], [4.19, 7.248, 8.153], [8.236, 1.189, 9.059], [9.948, 6.637, 5.589], [6.011, 10.142, 7.523], [7.526, 5.428, 5.895], [3.817, 7.129, 9.719], [5.747, 3.474, 6.297], [4.499, 8.42, 13.362], [4.978, 2.168, 6.836], [9.188, 6.168, 12.426], [10.296, 3.756, 11.964], [4.911, 2.234, 8.479], [9.001, 5.64, 6.444], [4.832, 5.855, 12.467], [5.216, 6.1, 6.257], [1.629, 1.094, 7.78], [0.305, 2.195, 11.785], [0.963, 3.523, 7.944], [5.217, 7.465, 12.337], [9.537, 6.996, 9.246], [5.906, 1.081, 12.419], [3.219, 1.965, 11.872], [8.365, 7.542, 11.936], [3.708, 5.555, 10.125], [3.523, 7.659, 16.167], [1.725, 1.85, 12.497], [6.573, 4.87, 8.35], [2.074, 9.091, 7.435], [6.884, 2.494, 16.112], [5.8, 1.123, 10.756], [9.775, 1.072, 12.479], [4.301, 1.099, 12.743], [8.644, 10.48, 11.928], [6.244, 4.941, 6.743], [4.938, 7.596, 6.785], [1.471, 7.997, 8.43], [6.199, 8.6, 7.057], [1.042, 6.544, 5.906], [1.518, 5.007, 5.622], [0.704, 3.779, 6.341], [9.993, 8.946, 18.635], [4.635, 2.869, 18.179], [6.314, 6.537, 21.061], [9.814, 4.014, 20.871], [6.264, 3.978, 18.719], [8.064, 5.422, 21.353], [8.06, 9.301, 22.807], [4.615, 0.042, 19.205], [6.314, 4.013, 20.869], [8.139, 8.003, 18.861], [2.814, 6.537, 21.062], [8.123, 0.015, 19.187], [4.564, 5.423, 21.353], [1.062, 0.174, 21.339], [8.067, 6.862, 22.873], [7.882, 2.698, 18.664], [9.813, 1.294, 21.053], [0.723, 6.079, 14.929], [9.938, 7.518, 17.095], [9.518, 10.113, 17.022], [4.559, 5.222, 19.226], [4.561, 9.302, 22.811], [4.564, 6.861, 22.876], [0.975, 4.682, 19.143], [6.311, 9.265, 20.857], [4.562, 4.048, 22.822], [9.814, 6.54, 21.051], [4.562, 1.606, 22.867], [9.814, 9.268, 20.855], [6.315, 8.012, 22.443], [4.662, 6.63, 17.466], [8.387, 1.002, 15.015], [2.814, 9.263, 20.857], [8.041, 6.619, 17.245], [9.605, 3.945, 18.73], [3.09, 10.232, 17.089], [8.061, 5.239, 19.212], [1.063, 5.422, 21.352], [9.814, 8.01, 22.438], [1.064, 4.048, 22.824], [1.063, 1.606, 22.87], [2.124, 2.592, 17.323], [2.814, 8.011, 22.444], [2.813, 1.289, 21.051], [8.247, 6.461, 15.265], [4.579, 1.044, 17.158], [9.814, 2.756, 22.451], [6.313, 2.755, 22.449], [6.398, 0.113, 17.312], [2.803, 9.317, 18.799], [8.062, 4.048, 22.825], [0.576, 3.528, 15.519], [2.812, 4.013, 20.868], [8.421, 3.447, 14.309], [6.264, 5.287, 17.243], [4.562, 0.173, 21.337], [1.059, 6.861, 22.873], [6.313, 1.289, 21.055], [8.16, 1.086, 17.424], [2.848, 4.101, 18.594], [8.063, 1.606, 22.871], [1.46, 7.16, 16.363], [1.436, 7.933, 18.368], [10.144, 2.274, 17.479], [1.36, 8.826, 15.15], [1.062, 9.301, 22.809], [9.573, 5.056, 15.007], [8.063, 0.176, 21.338], [2.829, 5.53, 17.265], [4.508, 7.997, 18.892], [6.372, 9.119, 18.732], [2.813, 2.755, 22.447], [9.28, 4.864, 16.998], [6.505, 2.169, 13.532], [10.215, 10.082, 15.057], [0.859, 2.381, 16.442], [7.139, 0.018, 12.546], [3.502, 9.419, 14.954], [7.539, 2.288, 14.736], [9.13, 8.969, 12.399], [4.592, 0.688, 15.296], [1.038, 10.327, 19.254], [0.986, 1.092, 15.647], [6.326, 7.831, 17.104]]}, "structure_after_r2SCAN": {"cell_angstrom": [10.5, 10.5, 28.0], "elements": "O O Si O Si O O O O O Si Si O O O O O O O Si O O Si O O O O O Si O O O O Si O Si O Si O O Si O O O Si O O O Si O Si Si Si Si Si O O O O O O O O O Si Si Si Si O Si O Si Hf O O O Hf Hf O O O O O O Hf Hf O O O O O O O O O O O O O O O Hf Hf O O Hf Hf O O Hf Hf O O O Hf O O Hf Hf Hf O Hf O O O O O Hf O O Hf Hf O Hf O O O O Hf Hf O O Hf Hf O O Yb P O Yb P O O O O O", "tags": "000100110111100000111011001101010000010101100100101111111100111110000000112212212121222121111221222222112111122221221122112121122211211112121112111111111111", "positions_angstrom": [[3.497, 2.172, 6.222], [4.709, 10.22, 8.549], [0.591, 2.062, 8.584], [7.442, 2.539, 9.348], [2.102, 1.363, 6.232], [1.678, 7.81, 5.124], [0.564, 2.027, 10.176], [3.472, 3.576, 11.85], [9.574, 1.588, 8.24], [8.575, 0.333, 10.374], [6.934, 4.021, 9.679], [9.581, 5.04, 11.114], [5.698, 4.035, 10.682], [1.025, 2.388, 5.566], [9.637, 4.157, 6.315], [4.038, 8.484, 5.776], [7.383, 0.137, 8.191], [5.687, 0.768, 6.382], [4.948, 7.762, 10.635], [4.402, 4.768, 11.292], [10.425, 5.845, 9.997], [10.448, 8.305, 8.857], [4.695, 1.043, 9.627], [8.166, 4.674, 10.488], [1.365, 6.654, 7.505], [8.922, 6.267, 7.935], [8.438, 7.537, 10.29], [2.351, 7.842, 9.775], [2.509, 8.99, 5.882], [6.921, 7.445, 12.388], [2.26, 10.498, 5.357], [3.224, 1.357, 10.286], [4.19, 7.248, 8.153], [8.236, 1.189, 9.059], [9.948, 6.637, 5.589], [6.011, 10.142, 7.523], [7.526, 5.428, 5.895], [3.807, 7.117, 9.697], [5.747, 3.474, 6.297], [4.59, 8.479, 13.133], [4.978, 2.168, 6.836], [9.335, 6.194, 12.294], [10.264, 3.771, 11.858], [4.911, 2.234, 8.479], [9.001, 5.64, 6.444], [4.826, 5.856, 12.42], [5.216, 6.1, 6.257], [1.629, 1.094, 7.78], [0.239, 2.211, 11.729], [0.963, 3.523, 7.944], [5.301, 7.425, 12.211], [9.534, 7.01, 9.218], [5.769, 1.036, 12.814], [3.119, 2.005, 11.78], [8.429, 7.569, 11.931], [3.626, 5.559, 10.109], [3.782, 8.391, 15.934], [1.637, 1.846, 12.418], [6.573, 4.87, 8.35], [2.074, 9.091, 7.435], [6.786, 2.95, 15.668], [5.664, 1.046, 10.975], [9.752, 1.068, 12.431], [4.036, 1.122, 12.784], [8.544, 10.507, 11.923], [6.244, 4.941, 6.743], [4.938, 7.596, 6.785], [1.471, 7.997, 8.43], [6.199, 8.6, 7.057], [1.042, 6.544, 5.906], [1.518, 5.007, 5.622], [0.704, 3.779, 6.341], [10.466, 9.375, 18.046], [4.999, 3.255, 17.522], [6.76, 6.97, 20.379], [10.26, 4.447, 20.19], [6.646, 4.398, 18.022], [8.51, 5.854, 20.672], [8.506, 9.734, 22.125], [5.099, 0.517, 18.46], [6.76, 4.445, 20.188], [8.568, 8.458, 18.203], [3.26, 6.969, 20.381], [8.606, 0.44, 18.607], [5.009, 5.855, 20.671], [1.508, 0.607, 20.657], [8.513, 7.295, 22.192], [8.296, 3.174, 18.03], [10.259, 1.726, 20.371], [1.13, 6.368, 14.48], [10.389, 7.879, 16.584], [9.932, 10.511, 16.449], [4.98, 5.648, 18.549], [5.007, 9.735, 22.129], [5.01, 7.294, 22.194], [1.405, 5.152, 18.443], [6.757, 9.698, 20.176], [5.008, 4.481, 22.14], [10.26, 6.972, 20.37], [5.008, 2.039, 22.186], [10.26, 9.701, 20.174], [6.76, 8.444, 21.762], [5.059, 7.12, 16.914], [8.63, 1.695, 14.733], [3.26, 9.695, 20.175], [8.441, 7.066, 16.644], [10.015, 4.424, 18.081], [3.635, 10.965, 16.347], [8.475, 5.688, 18.569], [1.508, 5.855, 20.67], [10.26, 8.442, 21.756], [1.51, 4.481, 22.142], [1.509, 2.038, 22.188], [2.42, 3.323, 16.443], [3.26, 8.444, 21.762], [3.259, 1.722, 20.37], [8.712, 7.063, 14.687], [5.306, 1.5, 16.387], [10.26, 3.188, 21.769], [6.759, 3.188, 21.768], [6.98, 0.497, 16.722], [3.296, 9.861, 18.029], [8.508, 4.481, 22.144], [0.576, 3.692, 14.615], [3.258, 4.445, 20.186], [8.305, 4.086, 13.964], [6.667, 5.745, 16.612], [5.008, 0.606, 20.656], [1.505, 7.294, 22.192], [6.759, 1.722, 20.373], [8.671, 1.528, 16.921], [3.252, 4.543, 17.888], [8.509, 2.039, 22.19], [1.809, 7.555, 15.871], [1.871, 8.448, 17.805], [10.545, 2.731, 16.882], [1.616, 9.172, 14.582], [1.508, 9.734, 22.128], [9.89, 5.506, 14.36], [8.509, 0.608, 20.656], [3.278, 6.015, 16.601], [4.961, 8.464, 18.354], [6.818, 9.522, 18.107], [3.259, 3.188, 21.766], [9.632, 5.294, 16.361], [6.629, 2.503, 13.148], [10.519, 10.458, 14.482], [1.152, 2.8, 15.726], [7.136, 0.049, 12.674], [3.696, 9.905, 14.392], [7.598, 2.819, 14.354], [9.148, 9.017, 12.338], [5.564, 0.707, 14.473], [1.525, 10.815, 18.567], [1.353, 1.398, 15.159], [6.709, 8.257, 16.491]]}, "run_times": ["melt and quench of 2 cells with the learned potential PET-MAD, 64 runs (156 atoms): 1,892 to 5,159 s each on 4 vCPUs (AMD EPYC, Intel Xeon).", "r²SCAN relaxation in VASP, 128 runs (156 atoms): 728 to 9,802 s each on 16 vCPUs (AMD EPYC, Intel Xeon).", "HSE06 single point in VASP, 4 runs (156 atoms): 1,035 to 1,265 s each on 16 vCPUs (AMD EPYC, Intel Xeon)."]}